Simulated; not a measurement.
{"formula": "Ca3AgGa", "space_group": "Cmcm", "property": "relaxed structure and formation energy", "method": {"name": "r²SCAN", "program": "dft", "known_error": "On alloys and other crystals with few anions or none in our tests, it missed measured formation enthalpies by 0.05 eV per atom and volumes by 1.5% on average. Its competing phases and elements may have used any of our builds. Put on one zero, their energies agreed within 0.13 meV per atom in nine of ten, but about one magnetic run in fifty ended in another state."}, "notes": ["A learned potential took the relaxation's first steps, and DFT finished it. No distortion of lower symmetry was looked for, except any that an order of spins or orbitals brings, so the crystal may be unstable against one.", "The hull is built from a list of measured and predicted phases of these elements, in the same method. Most of those were relaxed by a learned potential and then loosely by DFT, which in a few left the potential's cell as it was.", "In our tests the cohesive energies of 22 transition metals missed by 0.4 eV per atom on average, and a compound carries its elements' errors in proportion.", "The states at the Fermi level are averaged over about 0.1 eV.", "A label such as Ca1 counts that element's sites, in the structure's order.", "The formation energy is relative to fcc Ca, fcc Ag and α-Ga.", "Our list of phases has no other structure of this formula, so none was compared."], "structure": {"cell": {"a": 5.237, "b": 20.585, "c": 5.227}, "sites": [["Ca", "4c", 0, 0.0751, 0.25], ["Ca", "4c", 0, 0.2492, 0.25], ["Ca", "4c", 0, 0.4231, 0.25], ["Ag", "4c", 0, 0.6615, 0.25], ["Ga", "4c", 0, 0.8415, 0.25]], "relaxed_in": "r²SCAN", "before_relaxation": {"source": "a calculated one from the Alexandria database", "space_group": "Cmcm", "cell": {"a": 5.272, "b": 20.458, "c": 5.264}, "sites": [["Ca", "4c", 0, 0.0728, 0.25], ["Ca", "4c", 0, 0.2492, 0.25], ["Ca", "4c", 0, 0.4255, 0.25], ["Ag", "4c", 0, 0.6599, 0.25], ["Ga", "4c", 0, 0.8434, 0.25]]}}, "values": {"formation_energy_eV_per_atom": -0.322, "energy_above_hull_meV_per_atom": 44, "cohesive_energy_eV_per_atom": 2.71, "band_gap_eV": 0.0, "states_at_fermi_level_per_eV_per_atom": 0.65, "unenhanced_sommerfeld_coefficient_mJ_per_K2_per_mol_of_atoms": 1.53, "density_g_per_cm3": 3.51, "volume_Å3_per_atom": 28.18, "magnetic_order": "none", "dimensions_of_bonding": 3, "is_polar": false, "nearest_neighbours_Å": {"Ca–Ga": 3.11, "Ca–Ag": 3.14}, "neighbours": {"Ca1": "2 Ga at 3.13 Å, 2 Ag at 3.17 Å and 9 Ca at 3.58 to 4.08 Å", "Ca2": "4 Ag (2 at 3.18 and 2 at 3.19 Å), 4 Ga (2 at 3.21 and 2 at 3.23 Å) and 6 Ca (2 at 3.58 and 4 at 3.70 Å)", "Ca3": "2 Ga at 3.11 Å, 2 Ag at 3.14 Å and 5 Ca (1 at 3.58 and 4 at 3.70 Å)", "Ag": "8 Ca at 3.14 to 3.19 Å [cube]", "Ga": "8 Ca at 3.11 to 3.23 Å"}, "shortest_distances_of_other_pairs_Å": {"Ag–Ga": 3.7}, "lowest_mixture_of_other_formulas": [{"formula": "Ca28Ga11", "space_group": "Imm2", "share_of_atoms": 0.433, "formation_energy_eV_per_atom": -0.362, "structure_is_from": "the Materials Project"}, {"formula": "CaAg", "space_group": "Cmcm", "share_of_atoms": 0.4, "formation_energy_eV_per_atom": -0.306, "structure_is_from": "the Materials Project"}, {"formula": "Ca8Ga7", "space_group": "P2_13", "share_of_atoms": 0.167, "formation_energy_eV_per_atom": -0.519, "structure_is_by_analogy": true}], "energy_above_that_mixture_meV_per_atom": 44}, "notes_on_the_results": {"notes": ["No moments survive from a start with parallel spins. The first, coarse run had moments, which died in the relaxation."]}, "run_times": {"relaxation_and_ground_state": ["The learned potential PET-MAD, first guess at the structure, which DFT may not use (10 atoms): 14 s on 4 vCPUs (AMD EPYC).", "r²SCAN single point, 2 runs (10 atoms): 8 s (189 k-points, light settings) and 20 s (36 k-points, spin-polarised) on 4 vCPUs (AMD EPYC).", "r²SCAN single point (10 atoms, 189 k-points, spin-polarised, light settings): 8 s on 16 vCPUs (AMD EPYC).", "r²SCAN relaxation, 3 runs (10 atoms): from 12 s (320 k-points, 3 steps) to 31 s (128 k-points, spin-polarised, 5 steps) on 16 vCPUs (AMD EPYC), summing to 70 s.", "r²SCAN single point with band energies (10 atoms, 160 k-points, bands at 152 k-points): 17 s on 16 vCPUs (AMD EPYC).", "Together these used 28 vCPU-minutes."]}}